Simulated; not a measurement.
{"formula": "ScZrMoO6", "space_group": "P4_2nm", "property": "relaxed structure and formation energy", "method": {"name": "r²SCAN+U (U = 2.7 eV on Mo)", "program": "dft", "known_error": "On oxides and halides with a U in our tests, it missed measured formation enthalpies by 0.03 eV per atom and volumes by 1% on average. Its competing phases and elements may have used any of our builds. Put on one zero, their energies agreed within 0.13 meV per atom in nine of ten, but about one magnetic run in fifty ended in another state."}, "notes": ["A learned potential took the relaxation's first steps, and DFT finished it. No distortion of lower symmetry was looked for, except any that an order of spins or orbitals brings, so the crystal may be unstable against one.", "The hull is built from a list of measured and predicted phases of these elements, in the same method. Most of those were relaxed by a learned potential and then loosely by DFT, which in a few left the potential's cell as it was.", "The energies of the metals with a U, and of O₂, F₂ and Cl₂, each have a shift that is fitted to measured formation enthalpies.", "A label such as O1 counts that element's sites, in the structure's order.", "Our list of phases has no other structure of this formula, so none was compared.", "Its gap is called direct or indirect in the zone of the magnetic cell, which is twice as large as the crystal's primitive cell and folds its bands.", "The gap in r²SCAN+U may be too narrow, but a U on Mo or W can also open a gap in a crystal that is really a metal.", "r²SCAN+U can choose the wrong magnetic order, or give one to a crystal that really has none.", "A U can give moments to a compound with one d electron that really has none, as it does the metal SrVO₃, and VO₂, whose ions really pair."], "caution": "Some of these results are doubtful; see the notes after them.", "structure": {"cell": {"a": 4.751, "c": 9.599}, "sites": [["Sc", "2a", 0, 0, 0], ["Zr", "2a", 0, 0, 0.3408], ["Mo", "2a", 0, 0, 0.6703], ["O", "4c", 0.1926, 0.1926, 0.8297], ["O", "4c", 0.1921, 0.1921, 0.509], ["O", "4c", 0.2143, 0.2143, 0.1713]], "relaxed_in": "r²SCAN+U (U = 2.7 eV on Mo)", "before_relaxation": {"source": "a calculated one from the Alexandria database", "space_group": "P4_2nm", "cell": {"a": 4.819, "c": 9.688}, "sites": [["Sc", "2a", 0, 0, 0], ["Zr", "2a", 0, 0, 0.3401], ["Mo", "2a", 0, 0, 0.6703], ["O", "4c", 0.1923, 0.1923, 0.8304], ["O", "4c", 0.1928, 0.1928, 0.5087], ["O", "4c", 0.2124, 0.2124, 0.171]]}}, "values": {"formation_energy_eV_per_atom": -3.105, "energy_above_hull_meV_per_atom": 57, "band_gap_eV": 1.7, "gap_is_direct": true, "least_direct_gap_eV": 1.7, "density_g_per_cm3": 5.03, "volume_Å3_per_atom": 12.04, "magnetic_order": "antiferromagnetic", "kind_of_order_is_decided_in_this_method": true, "net_moment_μB_per_formula_unit": 0.0, "dimensions_of_bonding": 3, "is_polar": true, "nearest_neighbours_Å": {"Mo–O": 1.92, "Sc–O": 2.07, "Zr–O": 2.07}, "neighbours": {"Sc": "6 O (2 at 2.07, 2 at 2.09 and 2 at 2.19 Å) [ScO₆ octahedron, angles 77 to 100°]", "Zr": "6 O (4 at 2.07 and 2 at 2.17 Å) [ZrO₆ octahedron, angles 77 to 100°]", "Mo": "6 O (2 at 1.92, 2 at 2.00 and 2 at 2.02 Å) [MoO₆ octahedron, angles 80 to 100°]", "O1": "1 Mo at 2.00 Å, 1 Zr at 2.07 Å and 1 Sc at 2.09 Å", "O2": "1 Mo at 2.02 Å, 1 Zr at 2.07 Å and 1 Sc at 2.07 Å", "O3": "1 Mo at 1.92 Å, 1 Zr at 2.17 Å and 1 Sc at 2.19 Å"}, "shortest_distances_of_other_pairs_Å": {"Zr–Mo": 3.16, "Sc–Mo": 3.16, "Sc–Zr": 3.27}, "lowest_mixture_of_other_formulas": [{"formula": "ZrO2", "space_group": "P2_1/c", "share_of_atoms": 0.333, "formation_energy_eV_per_atom": -3.841, "structure_is_from": "the Materials Project"}, {"formula": "Sc2Mo3O12", "space_group": "Pbcn", "share_of_atoms": 0.315, "formation_energy_eV_per_atom": -2.571, "structure_is_from": "the Materials Project"}, {"formula": "Sc2O3", "space_group": "Ia-3", "share_of_atoms": 0.185, "formation_energy_eV_per_atom": -3.946, "structure_is_from": "the Materials Project"}, {"formula": "MoO2", "space_group": "P4_2/mnm", "share_of_atoms": 0.167, "formation_energy_eV_per_atom": -2.052, "structure_is_from": "the Materials Project"}], "energy_above_that_mixture_meV_per_atom": 57}, "notes_on_the_results": {"notes": ["Through its 6 O, Sc shares edges with 1 Zr and 1 Mo, and corners with 4 Zr and 4 Mo. Through its 6 O, Zr shares edges with 1 Sc and 1 Mo, and corners with 4 Sc and 4 Mo. Through its 6 O, Mo shares edges with 1 Sc and 1 Zr, and corners with 4 Sc and 4 Zr.", "The formation energy is relative to hcp Sc (ferromagnetic in r²SCAN, unlike the real metal; the moments lower that metal by about 40 meV per Sc atom), ω-Zr (not its usual form), Mo's fitted energy and O₂'s fitted energy.", "Occupations of the d shells' natural orbitals, out of 1 for each spin, with U = 2.7 eV on Mo: Mo, majority 0.98, 0.41, 0.37, 0.34, 0.31 and minority 0.38, 0.37, 0.28, 0.27, 0.18.", "The electrons with a U may settle in several states, and this is the lowest that a search found in this cell."]}, "run_times": {"relaxation_and_ground_state": ["The learned potential PET-MAD, first guess at the structure, which DFT may not use (18 atoms): 13 s on 4 vCPUs (AMD EPYC).", "r²SCAN+U single point, 11 runs: from 12 s (18 atoms, 75 k-points, light settings) to 46 s (36 atoms, 32 k-points, spin-polarised, light settings) on 4 vCPUs (AMD EPYC), summing to 5.0 min.", "r²SCAN+U single point, 5 runs (spin-polarised): from 18 s (36 atoms, 32 k-points, light settings) to 53 s (36 atoms, 96 k-points) on 16 vCPUs (AMD EPYC), summing to 2.5 min.", "r²SCAN+U search for the lowest filling of the orbitals, 2 runs (spin-polarised, light settings): 31 s (36 atoms, 12 k-points) and 2.0 min (18 atoms, 18 k-points) on 4 vCPUs (AMD EPYC).", "r²SCAN+U relaxation (18 atoms, 75 k-points, spin-polarised, 7 steps): 16 s on 16 vCPUs (AMD EPYC).", "r²SCAN+U single point with band energies, 3 runs (36 atoms, 96 k-points, spin-polarised): from 62 s (bands at 16 k-points) to 98 s (bands at 74 k-points) on 16 vCPUs (AMD EPYC), summing to 3.7 min.", "Together these used 2.2 vCPU-hours."]}}